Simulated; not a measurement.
{"formula": "Ba4In2Se2S5", "space_group": "P4/mbm", "property": "large polarons", "method": {"name": "r²SCAN+rVV10, by Fröhlich's model and Feynman's solution of it, from the band masses, the Born charges and the vibrations at Γ, with the response to a field in r²SCAN", "program": "dft", "known_error": "In our tests on six simple semiconductors and halides, the electrons' coupling lay within 20% of the value that follows from measurements in five (listed by Devreese, arXiv:cond-mat/0004497) and was half of it in CuCl (whose measured phonon we took from memory), and holes, edges of d or f bands and compounds of Pb, Bi or Po weren't tested."}, "notes": ["Spin–orbit coupling is left out. Where an edge is made of the levels of In or Se, other than s levels, it can change that carrier's mass severalfold, and the other values change with the mass.", "Masses are in electron masses, at the polar phonons' energy from each band edge, and α is the Fröhlich coupling. The model leaves out short-range forces, which can trap a carrier whatever its α.", "Here k is in the reciprocal vectors of the cell that is given.", "The remaining notes are on the crystal's structure and ground state.", "The gap in r²SCAN+rVV10 is typically 20 to 30% too narrow, by our tests."], "structure": {"cell": {"a": 8.26, "c": 10.847}, "sites": [["Ba", "4e", 0, 0, 0.2905], ["Ba", "4g", 0.1566, 0.6566, 0], ["In", "4f", 0, 0.5, 0.3464], ["Se", "4h", 0.1738, 0.6738, 0.5], ["S", "2a", 0, 0, 0], ["S", "8k", 0.3416, 0.8416, 0.2006]], "relaxed_in": "r²SCAN+rVV10", "starting_structure": "a guess, made by putting other elements into another crystal's structure, and relaxing or resizing it with learned potentials"}, "values": {"electron_frohlich_coupling": 1.53, "electron_polaron_binding_meV": 42, "electron_polaron_mass_m_e": 0.51, "hole_frohlich_coupling": null, "hole_polaron_binding_meV": null, "hole_polaron_mass_m_e": null, "mean_longitudinal_polar_phonon_meV": 27}, "ground_state": {"method": "r²SCAN+rVV10", "program": "dft", "energy_above_hull_meV_per_atom": 0, "magnetic_order": "none"}, "notes_on_the_results": {"notes": ["ε∞ is 5.36 and ε₀ is 12.7, and 1/ε∞ − 1/ε₀, as a mean over directions, is 0.108. The longitudinal polar modes that screen most lie between 18 and 44 meV.", "Electrons, at Γ: the conductivity mass is 0.39, and α uses ⟨√m⟩² = 0.38. Summed over the polar modes, α is 1.53, and with a mean phonon of 27 meV the length √(ħ/2mω) is 19.3 Å. The polaron is bound by 42.1 meV, and its mass is 0.51.", "Holes, at a point near k = (0.17, 0.17, 0): the conductivity mass is 1.1, and α uses ⟨√m⟩² = 2.5. Summed over the polar modes, α is 3.91, and with a mean phonon of 27 meV the length √(ħ/2mω) is 7.6 Å. The polaron is bound by 111 meV, and its mass is 6.4. With the band's anisotropy, the coupling adds to the polaron's mass, to first order, as α = 6.19 would in a round band. By direction and band, the masses run from about 0.40 to 71 or more, so one mass stands for them only roughly. The polaron's mass is unsure, since at so strong a coupling it rises steeply with any error in α, and the carrier may trap itself. The conductivity mass and the polaron's mass are unsure, since they depend on how the band is interpolated and averaged between the calculated directions. None of these numbers for the holes counts as a value, since in some directions their band turns back short of the energy at which its mass is fitted, so that the fitted masses jump from one direction to the next, and since in r²SCAN+rVV10 another valley at A, or a flat stretch of the band, lies within 0.05 eV of their edge, and the model leaves that out.", "Each band within 0.12 eV of an edge is calculated out to 0.4 Å⁻¹ from it, and interpolated smoothly between the calculated directions. The conductivity mass is from the carriers' mean squared speed in those bands, by Boltzmann's weights. Their kT is set to two fifths of the phonons' energy, so that a parabolic band's current would be carried at that energy.", "For the coupling and the range of masses, a band is taken as a parabola in each direction, which understates α and the polaron's mass where it flattens further out. Where it doesn't reach the phonons' energy, the parabola is fitted where it comes nearest to that, and is rough. In the coupling, a split-off band counts by its Boltzmann factor at 300 K, or is left out if it's over 0.04 eV away and flat in some direction. A polaron's mass is the conductivity mass times the factor that Feynman's whole solution gives for the ellipsoid that best fits its band."]}, "run_times": {"this_property": ["r²SCAN+rVV10 finite-difference Γ-point phonons with their ground state (26 atoms, 36 k-points): 3.8 min on 16 vCPUs (Intel Xeon).", "r²SCAN DFPT permittivity and Born charges with their ground state (26 atoms, 36 k-points, further k-points of its own for the field's response): 32 s on 16 vCPUs (AMD EPYC).", "r²SCAN+rVV10 single point with band energies, 4 runs (26 atoms, 3×3×3 k-mesh): from 7 s (bands at 3 k-points) to 35 s (bands at 92 k-points) on 16 vCPUs (Intel Xeon), summing to 72 s.", "r²SCAN+rVV10 single point with band energies (26 atoms, 3×3×3 k-mesh, bands at 1 k-point): 15 s on 4 vCPUs (Intel Xeon).", "Together these used 90 vCPU-minutes."]}}